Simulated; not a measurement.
{"formula": "MgZr7H16", "space_group": "Fm-3m", "property": "relaxed structure and formation energy", "method": {"name": "r²SCAN", "program": "dft", "known_error": "On compounds other than oxides and halides in our tests, it missed measured formation enthalpies by 0.06 eV per atom and volumes by 1.6% on average. Its competing phases and elements may have used any of our builds. Put on one zero, their energies agreed within 0.13 meV per atom in nine of ten, but about one magnetic run in fifty ended in another state."}, "notes": ["A learned potential took the relaxation's first steps, and DFT finished it. No distortion of lower symmetry was looked for, except any that an order of spins or orbitals brings, so the crystal may be unstable against one.", "The hull is built from a list of measured and predicted phases of these elements, in the same method. Most of those were relaxed by a learned potential and then loosely by DFT, which in a few left the potential's cell as it was.", "In our tests the cohesive energies of 22 transition metals missed by 0.4 eV per atom on average, and a compound carries its elements' errors in proportion.", "The states at the Fermi level are averaged over about 0.1 eV.", "The formation energy leaves out zero-point energy, which matters with so much hydrogen.", "A label such as Zr1 counts that element's sites, in the structure's order.", "The formation energy is relative to hcp Mg, ω-Zr (lower in r²SCAN than its usual form) and H₂ molecules.", "Our list of phases has no other structure of this formula, so none was compared."], "values": {"formation_energy_eV_per_atom": -0.58, "energy_above_hull_meV_per_atom": 13, "cohesive_energy_eV_per_atom": 3.87, "band_gap_eV": 0.0, "states_at_fermi_level_per_eV_per_atom": 0.27, "unenhanced_sommerfeld_coefficient_mJ_per_K2_per_mol_of_atoms": 0.64, "density_g_per_cm3": 5.16, "volume_Å3_per_atom": 9.1, "magnetic_order": "none", "dimensions_of_bonding": 3, "is_polar": false, "nearest_neighbours_Å": {"Mg–H": 2.06, "Zr–H": 2.07}, "neighbours": {"Mg": "8 H at 2.06 Å [MgH₈ cube]", "Zr1": "8 H at 2.07 Å and 12 Zr at 3.38 Å [ZrH₈ cube]", "Zr2": "8 H at 2.07 Å, 2 Mg at 3.38 Å and 10 Zr at 3.38 Å [ZrH₈ cube]", "H1": "1 Mg at 2.06 Å and 3 Zr at 2.07 Å", "H2": "4 Zr at 2.07 Å"}, "lowest_mixture_of_other_formulas": [{"formula": "ZrH2", "space_group": "I4/mmm", "share_of_atoms": 0.625, "formation_energy_eV_per_atom": -0.633, "structure_is_from": "the Materials Project"}, {"formula": "MgZr2H6", "space_group": "R-3m", "share_of_atoms": 0.375, "formation_energy_eV_per_atom": -0.527, "structure_is_from": "OQMD"}], "energy_above_that_mixture_meV_per_atom": 13}, "structure": {"cell": {"a": 9.561}, "sites": [["Mg", "4a", 0, 0, 0], ["Zr", "4b", 0.5, 0.5, 0.5], ["Zr", "24d", 0, 0.25, 0.25], ["H", "32f", 0.1243, 0.1243, 0.1243], ["H", "32f", 0.3752, 0.3752, 0.3752]], "relaxed_in": "r²SCAN", "before_relaxation": {"source": "a guess, made by putting other elements into another crystal's structure, and relaxing or resizing it with learned potentials", "space_group": "Fm-3m", "cell": {"a": 9.625}, "sites": [["Mg", "4a", 0, 0, 0], ["Zr", "4b", 0.5, 0.5, 0.5], ["Zr", "24d", 0, 0.25, 0.25], ["H", "32f", 0.1266, 0.1266, 0.1266], ["H", "32f", 0.3754, 0.3754, 0.3754]]}}, "notes_on_the_results": {"notes": ["Through its 8 H, Mg shares edges with 12 Zr. Through its 8 H, Zr1 shares edges with 12 Zr. Through its 8 H, Zr2 shares edges with 2 Mg and 10 Zr.", "The relaxed crystal is itself among the listed phases, one built by analogy with a form of MgTi₇H₁₆.", "No moments survive from a start with parallel spins."]}, "run_times": {"relaxation_and_ground_state": ["The learned potential PET-MAD, first guess at the structure, which DFT may not use (24 atoms): 8 s on 4 vCPUs (Intel Xeon).", "r²SCAN single point, 3 runs (24 atoms): from 10 s (6×6×6 k-mesh, light settings) to 17 s (6×6×6 k-mesh, spin-polarised, light settings) on 4 vCPUs (Intel Xeon), summing to 44 s.", "r²SCAN single point (24 atoms, 1,024 k-points): 5 s on 16 vCPUs (Intel Xeon).", "r²SCAN relaxation (24 atoms, 6×6×6 k-mesh, 6 steps): 9 s on 16 vCPUs (Intel Xeon).", "r²SCAN single point with band energies (24 atoms, 6×6×6 k-mesh, bands at 45 k-points): 7 s on 16 vCPUs (Intel Xeon).", "Together these used 9.1 vCPU-minutes."]}}